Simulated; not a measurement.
{"formula": "ZnNiF5", "space_group": "C2/c", "property": "a calculation that gave no result", "of": {"calculation": "magnetocrystalline anisotropy", "settings": {"functional": "r2SCAN", "self-consistent": false}}, "method": {"name": "magnetocrystalline anisotropy, for the crystal as relaxed in r²SCAN+U (U = 2.4 eV on Ni)", "program": "dft"}, "notes": ["The remaining notes are on the crystal's structure and ground state.", "In our tests on five chlorides and bromides, the gap in r²SCAN with a U was up to 1.5 eV too narrow. We have tested no fluoride, whose gap may be several eV too narrow.", "r²SCAN+U can choose the wrong magnetic order, or give one to a crystal that really has none."], "structure": {"cell": {"a": 8.379, "b": 5.846, "c": 7.504, "beta": 117.64}, "sites": [["Zn", "4e", 0, 0.4667, 0.25], ["Ni", "4a", 0, 0, 0], ["F", "4e", 0, 0.123, 0.25], ["F", "8f", 0.0352, 0.2993, 0.9596], ["F", "8f", 0.239, 0.0482, 0.64]], "relaxed_in": "r²SCAN+U (U = 2.4 eV on Ni)", "starting_structure": "a calculated one from the Materials Project"}, "ground_state": {"method": "r²SCAN+U", "program": "dft", "energy_above_hull_meV_per_atom": 31, "magnetic_order": "antiferromagnetic"}, "notes_on_the_results": {"notes": ["The anisotropy is not settled, since second variation couldn't be solved, and self-consistent runs alone aren't made for an order of so low a symmetry. The finest k-mesh has 60 points, with a smearing of 0.05 eV."]}, "run_times": {"this_calculation": ["r²SCAN single point with force-theorem magnetic anisotropy, stopped by an error (28 atoms, 30 k-points, spin-polarised): 49 s on 16 vCPUs (AMD EPYC).", "r²SCAN single point, 2 runs (28 atoms, spin-polarised): 35 s (30 k-points) and 75 s (60 k-points) on 16 vCPUs (AMD EPYC).", "pymatgen, Ewald sums of magnetic dipoles: 1 s on 4 vCPUs (Intel Xeon).", "Together these used 42 vCPU-minutes."]}}